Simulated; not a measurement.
{"formula": "Na2Pb3S4", "space_group": "C2/m", "property": "relaxed structure and formation energy", "method": {"name": "r²SCAN+rVV10", "program": "dft", "known_error": "On compounds with a large volume per atom in our tests, it missed measured formation enthalpies by 0.06 eV per atom and volumes by 1.7% on average. Its competing phases and elements may have used any of our builds. Put on one zero, their energies agreed within 0.13 meV per atom in nine of ten, but about one magnetic run in fifty ended in another state."}, "notes": ["A learned potential took the relaxation's first steps, and DFT finished it. No distortion of lower symmetry was looked for, except any that an order of spins or orbitals brings, so the crystal may be unstable against one.", "The values with spin–orbit coupling rest on a further run, with no atom moved. All the others leave it out. In our tests on four compounds of Pb, formation energies lay 0.12 eV per atom below measured enthalpies on average without the coupling, and 0.03 below with it.", "The hull is built from a list of measured and predicted phases of these elements, in the same method. Most of those were relaxed by a learned potential and then loosely by DFT, which in a few left the potential's cell as it was.", "Without spin–orbit coupling, which lowers free atoms of Tl, Pb, Bi and Po, the cohesive energy is too high.", "A label such as Pb1 counts that element's sites, in the structure's order.", "The formation energy is relative to bcc Na, fcc Pb and orthorhombic S₈.", "Our list of phases has no other structure of this formula, so none was compared.", "Without spin–orbit coupling, the gap in r²SCAN+rVV10 of a compound of Pb, Bi or Po can be far wider than the real one, as it is in PbTe and Bi₂Te₃.", "With spin–orbit coupling a gap in r²SCAN+rVV10 is usually too narrow, so it needn't be nearer the real one than the gap without."], "structure": {"cell": {"a": 13.83, "b": 4.224, "c": 10.797, "beta": 129.23}, "sites": [["Na", "4i", 0.3655, 0, 0.6401], ["Pb", "2a", 0, 0, 0], ["Pb", "4i", 0.175, 0, 0.7804], ["S", "4i", 0.245, 0, 0.3205], ["S", "4i", 0.395, 0, 0.0795]], "relaxed_in": "r²SCAN+rVV10", "before_relaxation": {"source": "a calculated one from the Alexandria database", "space_group": "C2/m", "cell": {"a": 14.192, "b": 4.272, "c": 10.804, "beta": 127.48}, "sites": [["Na", "4i", 0.3663, 0, 0.6351], ["Pb", "2a", 0, 0, 0], ["Pb", "4i", 0.1918, 0, 0.7962], ["S", "4i", 0.2354, 0, 0.3133], ["S", "4i", 0.4013, 0, 0.0902]]}}, "values": {"formation_energy_eV_per_atom": -0.831, "energy_above_hull_meV_per_atom": 40, "cohesive_energy_eV_per_atom": 3.48, "band_gap_eV": 1.59, "gap_is_direct": false, "least_direct_gap_eV": 1.7, "density_g_per_cm3": 5.41, "volume_Å3_per_atom": 27.14, "magnetic_order": "none", "formation_energy_with_spin_orbit_eV_per_atom": -0.755, "band_gap_with_spin_orbit_eV": 1.4, "least_direct_gap_with_spin_orbit_eV": 1.45, "dimensions_of_bonding": 3, "is_polar": false, "nearest_neighbours_Å": {"Pb–S": 2.69, "Na–S": 2.72}, "neighbours": {"Na": "4 S (1 at 2.72, 1 at 2.73 and 2 at 2.79 Å) [NaS₄, with angles of 98, 103, 104 and 138°]", "Pb1": "6 S (2 at 2.94 and 4 at 2.98 Å) [PbS₆ octahedron, angles 86 to 94°]", "Pb2": "5 S (1 at 2.69, 2 at 2.90 and 2 at 3.09 Å) [PbS₅ square pyramid]", "S1": "3 Na (1 at 2.72 and 2 at 2.79 Å) and 3 Pb (2 at 2.90 and 1 at 2.94 Å)", "S2": "5 Pb (1 at 2.69, 2 at 2.98 and 2 at 3.09 Å) and 1 Na at 2.73 Å"}, "shortest_distances_of_other_pairs_Å": {"Na–Na": 3.4, "Na–Pb": 3.73}, "lowest_mixture_of_other_formulas": [{"formula": "PbS", "space_group": "Fm-3m", "share_of_atoms": 0.667, "formation_energy_eV_per_atom": -0.671, "structure_is_from": "the Materials Project"}, {"formula": "Na2S", "space_group": "Fm-3m", "share_of_atoms": 0.333, "formation_energy_eV_per_atom": -1.271, "structure_is_from": "the Materials Project"}], "energy_above_that_mixture_meV_per_atom": 40}, "notes_on_the_results": {"notes": ["Through its 4 S, Na shares edges with 2 Na and 3 Pb, and corners with 2 Na (Na–S–Na 98°) and 8 Pb. Through its 6 S, Pb1 shares edges with 4 Na and 8 Pb, and corners with 2 Na and 4 Pb (Pb–S–Pb 171°). Through its 5 S, Pb2 shares edges with 1 Na and 7 Pb, and corners with 7 Na and 2 Pb (Pb–S–Pb 171°).", "The strongest bonds, judged by their lengths, form a three-dimensional network, which would be layers without the Pb–S bonds of 3.09 Å or more.", "No moments survive from a start with parallel spins.", "The band gap is indirect, from a point near k = (0.91, 0, −0.32) to the zone-boundary point k = (0, 0, 0.5). The least direct gap lies at a point near k = (0, 0.27, 0.5). Here k is in the reciprocal axes of the conventional cell."]}, "run_times": {"relaxation_and_ground_state": ["The learned potential PET-MAD, first guess at the structure, which DFT may not use (9 atoms): 8 s on 4 vCPUs (AMD EPYC).", "r²SCAN+rVV10 single point, 2 runs (9 atoms): 5 s (30 k-points) and 8 s (40 k-points, spin-polarised) on 4 vCPUs.", "r²SCAN+rVV10 relaxation, 2 runs (9 atoms): 5 s (180 k-points, 2 steps) and 6 s (40 k-points, 9 steps) on 16 vCPUs (AMD EPYC).", "r²SCAN+rVV10 single point with band energies, 3 runs (9 atoms, 48 k-points): from 7 s (bands at 35 k-points) to 30 s (bands at 89 k-points) on 4 vCPUs, summing to 61 s.", "r²SCAN+rVV10+SOC single point with band energies (9 atoms, 30 k-points, bands at 12 k-points): 15 s on 4 vCPUs (Intel Xeon 6975P-C).", "r²SCAN+rVV10+SOC single point with band energies (9 atoms, 30 k-points, with a search for the band edges over many further k-points): 3 s on one H100 GPU.", "Together these used 9.4 vCPU-minutes and 3 s of an H100."]}}